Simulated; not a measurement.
{"formula": "LaScS2", "space_group": "R-3m", "property": "optical response and colour of a metal", "method": {"name": "r²SCAN", "program": "dft", "known_error": "In our tests on 21 metals, its reflectance near 633 nm missed the measured one by 4 percentage points in the median, but by 19 to 28 in copper, TiN and AuAl₂, and in an earlier test by 38 in VN."}, "notes": ["The spectrum is that of independent particles, without local fields or spin–orbit coupling. The free electrons' damping isn't calculated, but taken as 0.1 eV. The transitions between bands are smeared by 0.1 eV, and their lifetimes, which would smooth peaks and dips, are left out.", "A reflectance is a flat surface's at normal incidence, and the colour is that of its mirror reflection in daylight. They and ε are means over polarisations. The film is free-standing and has that mean ε, and the sunlight is AM1.5G. The sphere is far smaller than the wavelength, and a value for a range is a mean over photon energy.", "r²SCAN misplaces the f levels of La, so the transitions from or to them are unreliable.", "The lowest plasmon is taken as the first energy at which ε₁ rises through zero with an ε₂ under 2, or under 5 if that zero is sharp. The strongest peak of energy loss can lie far higher. Over 8 eV ε₁ often grazes zero, so the plasmon can be many eV wide, and another zero could have counted. Its energy hasn't been tested against measurement."], "values": {"unscreened_plasma_energy_of_free_electrons_eV": 5.23, "least_unscreened_plasma_energy_over_polarisations_eV": 5.07, "polarisation_of_plasmon_and_onset": "none, as they are those of the mean ε", "lowest_plasmon_eV": 11.87, "interband_onset_eV": null, "reflectance_percent": {"450 nm": 13, "550 nm": 42, "633 nm": 69, "650 nm": 73}, "permittivity_at_633_nm": {"ε1": -4.1, "ε2": 2.3}, "interband_ε2": {"0.5 eV": 63, "0.75 eV": 15, "1 eV": 5.1, "1.25 eV": 2.9, "1.5 eV": 2.1, "2 eV": 1.9, "3 eV": 1.7, "5 eV": 6.2}, "plasmonic_quality_−ε1/ε2_at_633_nm": 1.8, "colour_CIELAB": {"L*": 73, "a*": 12, "b*": 47, "C*": 48}, "sunlight_absorbed_by_an_opaque_piece_percent": 34, "daylight_through_a_10_nm_film_percent": 77, "width_of_hyperbolic_range_eV": 0.0, "absorption_of_a_small_sphere_in_water_um2_per_um3": {"400 to 700 nm": 48, "700 to 1350 nm": 6.3}, "mean_interband_ε2_from_800_to_2500_nm": 13}, "structure": {"cell": {"a": 3.855, "c": 19.88}, "sites": [["La", "3a", 0, 0, 0], ["Sc", "3b", 0, 0, 0.5], ["S", "6c", 0, 0, 0.2376]], "relaxed_in": "r²SCAN", "starting_structure": "a calculated one from the Alexandria database"}, "ground_state": {"method": "r²SCAN", "program": "dft", "energy_above_hull_meV_per_atom": 43, "magnetic_order": "none"}, "notes_on_the_results": {"notes": ["The free electrons' plasma energy is 5.23 eV (5.1 across c and 5.6 along c). The mean ε₁ first rises through zero at 2.57 eV, but with an ε₂ of 2.1 that is too damped to count as a plasmon. With such a loss a zero counts only if its width is under a fifth of its energy, and this one's width is 0.92 eV. The lowest zero that is sharp, or has little loss, is the plasmon at 11.87 eV. By axis, the lowest plasmons are: none under 8 eV (a zero at 2.60 eV is too damped) across c and 2.51 eV along c.", "Up to 8 eV, the mean ε₂ of the transitions between bands has a local peak of 8.0 at 5.6 eV. It is already over 1 at 0.3 eV, the lowest energy that is looked at, so no onset is given. A clear window, in which it stays under 1 just above the plasmon, is looked for only where the plasmon lies under 5 eV.", "At 633 nm, by axis, ε is −4.3 + 2.7i across c and −3.7 + 1.3i along c. Depending on the polarisation, it reflects 65% across c and 76% along c, a contrast of 11 points.", "Between 0.5 and 5 eV, a small sphere of it in water absorbs with its most prominent peak at 1.98 eV, where its cross-section for each volume is 105 μm² per μm³ and ε is −3.4 + 1.3i for the polarisation that absorbs most. The sphere's plasmon needs ε₁ near −3.5 and a small ε₂.", "From 7.35 eV to 7.50 eV, ε₁ is negative for one polarisation and positive for another, and that is the widest of several such stretches. But to count as hyperbolic it has to be larger in size than ε₂ in both, and no such range is 0.05 eV wide. Within that stretch it comes nearest at 7.44 eV, where ε is −0.10 + 5.6i across c and 1.6 + 8.1i along c."]}, "run_times": {"this_property": ["r²SCAN single point with independent-particle optics (4 atoms, 864 k-points, 60 bands, k·p interpolation between the k-points): 46 s on 4 vCPUs (AMD EPYC)."]}}